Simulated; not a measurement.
{"formula": "Ni15Zn4Ga", "space_group": "P4/mmm", "property": "plasma frequency and Fermi velocity", "method": {"name": "r²SCAN", "program": "The DFT code and BoltzTraP2 26.3.1", "known_error": "In our tests on 28 metals, its plasma frequencies missed the measured ones by 13% in the median and were mostly too high, most of all in the magnets Fe and FeSn, at 1.7 and 2.6 times the measured."}, "notes": ["BoltzTraP2 interpolated the bands from 4300 irreducible k-points. The sums over the Fermi surface are at 300 K, without spin–orbit coupling. The plasma frequency is Drude's, unscreened. All electrons are taken to have one mean free path λ, which isn't calculated. Correlations that make electrons heavier are left out.", "These are the figures of the magnetic order that is given, and can change much with that order.", "The remaining notes are on the crystal's structure and ground state.", "r²SCAN can give a metal moments that are too large, or that the real one lacks, and can choose the wrong order."], "structure": {"cell": {"a": 3.536, "c": 17.647}, "sites": [["Ni", "1a", 0, 0, 0], ["Ni", "2e", 0, 0.5, 0.5], ["Ni", "2g", 0, 0, 0.2001], ["Ni", "2g", 0, 0, 0.4001], ["Ni", "4i", 0, 0.5, 0.1], ["Ni", "4i", 0, 0.5, 0.3002], ["Zn", "2h", 0.5, 0.5, 0.2004], ["Zn", "2h", 0.5, 0.5, 0.4001], ["Ga", "1c", 0.5, 0.5, 0]], "relaxed_in": "r²SCAN", "starting_structure": "a calculated one from the Alexandria database"}, "values": {"plasma_frequency_eV": 4.58, "rms_fermi_velocity_1e5_m_per_s": 3.75, "resistivity_times_mean_free_path_1e-16_ohm_m2": 10.4, "lowest_plasma_frequency_eV": 4.2, "highest_plasma_frequency_eV": 4.76, "resistivity_times_mean_free_path_along_best_axis_1e-16_ohm_m2": 9.54, "resistivity_times_mean_free_path_along_worst_axis_1e-16_ohm_m2": 12.7, "spin_polarisation_of_current_percent": 23}, "ground_state": {"method": "r²SCAN", "program": "dft", "energy_above_hull_meV_per_atom": 18, "magnetic_order": "ferromagnetic"}, "notes_on_the_results": {"notes": ["The plasma frequency is 4.76 eV in the ab plane and 4.20 along c, with a root mean square of 4.58.", "The resistivity times λ is 9.54 × 10⁻¹⁶ Ω m² in the ab plane and 12.7 along c, with a harmonic mean of 10.4.", "The mean plasma frequency is 3.58 eV for the majority spin and 2.85 eV for the minority spin, which add in squares. In these sums the two spins have 0.13 and 0.50 states per eV and atom, with root-mean-square velocities of 6.53 and 2.61 × 10⁵ m/s. With one relaxation time, the current's spin polarisation is 23%, in favour of the majority spin."]}, "run_times": {"this_property": ["r²SCAN single point with band energies, 42 runs (20 atoms, 1,014 k-points, spin-polarised): from 61 s (bands at 45 k-points) to 4.5 min (bands at 228 k-points) on 16 vCPUs, summing to 93 min.", "BoltzTraP2, band interpolation and Boltzmann transport, 5 runs (20 atoms, 41 bands): from 11 s (45 irreducible k-points) to 47 s (1,600 irreducible k-points) on 4 vCPUs (AMD EPYC), summing to 1.7 min.", "BoltzTraP2, band interpolation and Boltzmann transport (20 atoms, 41 bands, 4,300 irreducible k-points): 2.6 min on 32 vCPUs (AMD EPYC).", "Together these used 26 vCPU-hours."]}}